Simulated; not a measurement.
{"formula": "GeAs2Te4", "space_group": "R-3m", "property": "point defect", "of": {"defect": "As vacancy"}, "method": {"name": "HSE06 supercell at one k-point, with the atoms held where r²SCAN+rVV10 left them after a search in PBEsol, and corrected for its size", "program": "VASP 6.6.1, with our DFT code for the band gap and the permittivities, and pydefect 0.10.1 for the correction", "known_error": "This sort of defect wasn't checked systematically, but donors' levels deeper than 0.1 eV were 0.3 eV from measured ones on average, and anion vacancies' 0.5 eV."}, "notes": ["At a charge of −1 or above, the vacancy's holes can bond the anions around it in many ways. So further starting structures brought those anions together, or moved one towards the empty site. The most promising new structures, if any, were also relaxed in r²SCAN+rVV10, and count where it finds them clearly lower. A still lower one isn't ruled out.", "A shallow level's depth isn't the hybrid's own, since the model takes its mass and permittivity from the study in r²SCAN.", "The remaining notes are on the crystal's structure and ground state.", "The ground state's two gaps alone don't show whether spin–orbit coupling has inverted the bands.", "With spin–orbit coupling a gap in r²SCAN+rVV10 is usually too narrow, unless the bands are inverted, so it needn't be nearer the real one than the gap without."], "caution": "Some of these results are doubtful; see the notes after them.", "structure": {"cell": {"a": 4.094, "c": 39.769}, "sites": [["Ge", "3a", 0, 0, 0], ["As", "6c", 0, 0, 0.4237], ["Te", "6c", 0, 0, 0.1295], ["Te", "6c", 0, 0, 0.2896]], "relaxed_in": "r²SCAN+rVV10", "starting_structure": "a calculated one from the Materials Project"}, "values": {"host_band_gap_eV": 0.45, "stable_charges": [0, -1, -2, -3], "transition_levels": [{"charges": "0/-1", "above_valence_band_eV": 0.0, "below_conduction_band_eV": 0.45, "kind": "shallow acceptor"}, {"charges": "-1/-2", "above_valence_band_eV": 0.0, "below_conduction_band_eV": 0.45, "kind": "shallow acceptor"}, {"charges": "-2/-3", "above_valence_band_eV": 0.0, "below_conduction_band_eV": 0.45, "kind": "shallow acceptor"}]}, "ground_state": {"method": "r²SCAN+rVV10", "program": "our DFT code", "energy_above_hull_meV_per_atom": 22, "magnetic_order": "none"}, "notes_on_the_results": {"notes": ["Charges from +3 to −3 were calculated, in a supercell of 49 atoms whose images lie 10.8 Å apart. There, at one mean-value k-point, away from Γ, VASP relaxed 29 defect structures with PBEsol, and then, with r²SCAN+rVV10, the best at each charge that the defect held. A relaxation stops, often at its first step in the second functional, once it is predicted to gain under 4 meV more in the first or 8 meV in the second, and that gain is counted. One that runs out of steps may have up to 50 meV left. The size correction (after Kumagai and Oba) uses a static permittivity taken as 78 to over 200 by axis. In our DFT code's perturbation theory with r²SCAN a polar vibration is imaginary, at 68i cm⁻¹, perhaps only for want of k-points, and that vibration is taken as real and very soft. That functional gives this crystal a direct gap of only 0.49 eV, so the permittivity is a rough one, from a coarse k-mesh that avoids the points of high symmetry.", "VASP then ran HSE06 on two of the defect's structures and on the perfect cell, with the atoms held. Those are the states that were stable in r²SCAN or might become so, and the hybrid hasn't tested any other charge. The valence-band top is the perfect cell's highest level, moved by r²SCAN's step from its k-point to the true top, and the gap of 0.4 eV is HSE06's by our DFT code. These values leave out spin–orbit coupling, which narrows the ground state's gap by 0.15 eV.", "As the Fermi level rises through the gap, the defect's charge goes from 0 to −1, then −2, then −3. (0/−1) is shallow: no deeper state of its hole was found, and a hydrogen-like model with a calculated band mass of 0.17 free-electron masses binds it by under 0.01 eV. (−1/−2) is shallow: no deeper state of its hole was found, and a hydrogen-like model with a calculated band mass of 0.17 free-electron masses binds it by under 0.01 eV. (−2/−3) is shallow: no deeper state of its hole was found, and a hydrogen-like model with a calculated band mass of 0.17 free-electron masses binds it by under 0.01 eV. No positive state was found to be stable in the gap.", "Counting from the valence-band top, the study from r²SCAN+rVV10's energies, in the same gap, has (0/−1) shallow, under 0.01 eV from the valence-band top by a hydrogen-like model; (−1/−2) shallow, under 0.01 eV from the valence-band top by a hydrogen-like model; (−2/−3) shallow, under 0.01 eV from the valence-band top by a hydrogen-like model.", "At a charge of −3, its 6 nearest Te (at first 2.83 to 3.00 Å away) move about 0.05 Å inwards.", "In HSE06 some of the charge is in a band at a charge of −2, so that state is left out.", "These further numbers aren't settled. A state at a charge of −2 isn't counted, since some of the charge is in a band. If it is counted, then by HSE06's own states, at −2 and −3, (−2/−3) lies 0.39 eV inside the valence band. The energy of so spread a hole depends on the cell. At its one k-point, the perfect crystal's highest filled level lies 0.42 eV below the valence-band top, and the hole gains up to 0.10 eV by exchange with itself.", "The remaining notes are on the crystal's structure and ground state.", "In r²SCAN+rVV10, a gap as narrow as this crystal's is often half the real one, or less."]}, "run_times": {"this_property": ["Our DFT code, r²SCAN single point, 2 runs (7 atoms): 7 s (64 k-points) and 8 s (256 k-points) on 4 vCPUs (AMD EPYC).", "Our DFT code, r²SCAN single point with band energies, 6 runs (7 atoms): from 8 s (128 k-points, bands at 11 k-points) to 15 s (128 k-points, bands at 90 k-points) on 4 vCPUs, summing to 61 s.", "Our DFT code, HSE06 single point with band energies, 3 runs (7 atoms, 100 k-points): from 32 min (bands at 11 k-points) to 41 min (bands at 12 k-points) on 16 vCPUs (AMD EPYC), summing to 1.8 h.", "Our DFT code, r²SCAN DFPT permittivity and Born charges with their ground state (7 atoms, 49 k-points): 4.8 min on 4 vCPUs (AMD EPYC).", "Our DFT code, r²SCAN DFPT Γ-point phonons with their ground state (7 atoms, 49 k-points): 11 min on 4 vCPUs (AMD EPYC).", "pydefect, finite-size charge corrections, 35 runs: 2 to 4 s each on 4 vCPUs, summing to 89 s.", "Its runs, timed or not, include those on the perfect crystal, and the semilocal search for the defect's structures."]}}